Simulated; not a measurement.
{"material": "amorphous SiO₂/largely crystalline HfO₂ with an oxide layer of Mg, at 10.9×10¹⁴ cations/cm²", "family": "thinner and thicker dipole layers between amorphous silica and largely crystalline hafnia", "design": {"dopant": "Mg", "codopant": null, "share": 50, "cations": 12}, "added_cations_1e14_per_cm2": {"Mg": 10.88}, "method": "Learned potentials made this structure. NEP89 quenched the two films, and PET-MAD relaxed them, and then, with every mass set to 25 u, melted the middle of the stack at 5000 K, held it at 3200 K for 4.5 ps, cooled it to 1400 K in 9 ps and then to 100 K, and relaxed it. r²SCAN at 500 eV (PAW, Γ point, dipole correction) then relaxed it for up to 12 steps, towards 0.12 eV/Å. Atoms tagged 0 stayed where the potentials put them, and those tagged 2 moved as one body. The undoped stacks' and crystalline oxides' values were calculated beforehand in the DFT code, with the same PAW files. A threshold shift is the vacuum step of a blank, which is the same stack with a layer of HfO₂, less this stack's. The blank's layer has as many cations as this one. What HSE06 adds to the blank is taken from a blank with eight. No cell was tested for whether bonds still join the silica to the hafnia.", "check_against_measurements": "At this dose the method failed its check. With La, Al and Y, mean shifts from the blank were 0.37 V off, where predicting no shift gives 0.29, though the three came out in the measured order. From the stack with no layer, which wasn't the check's zero, they were 0.20 V off. The measured values were interpolated or scaled from other doses, and the other elements and quantities are unchecked at this one. Measured with Mg alone, in other stacks: −0.2 V (Ritzenthaler et al., ICICDT 2015) and −0.5 V (Sato et al., VLSI Symposium 2008), both at unknown doses.", "limits": "There is no silicon channel, gate metal or fixed charge, and the layer was put at the interface by hand. The potentials have no explicit long-range electrostatics. PET-MAD's energies favour large dipoles more than r²SCAN's do, so it probably exaggerates differences between layers. The slab's free faces can set its gap. The melt's height is fixed by an assumed volume for each oxide, which the added thickness mostly repeats.", "note": "This is one small glass. Its step scatters from glass to glass by 0.6 to 1.2 V, depending on the layer, so only the mean of many is a prediction. A state's shares are as the DFT code divides it among the atoms, and another division would give other shares.", "zero_of_the_shifts": "The blank only adds HfO₂ to HfO₂, which should shift nothing, yet its vacuum step lies 0.41 ± 0.05 V from that of the stack with no layer, for an unknown cause. So the zero of these shifts is unsure by about that much, and those from the blank were mostly more negative than the measured ones.", "threshold_shift_of_all_cells_V": {"mean": -0.498, "standard_error": 0.091, "cells": 128, "mean_from_the_stack_with_no_layer": -0.088}, "r2SCAN": {"vacuum_step_hafnia_less_silica_eV": -2.757, "slab_gap_eV": 2.434, "highest_filled_state_shares": {"Si": 0.02, "O": 0.95, "Hf": 0.0, "Mg": 0.02}, "lowest_empty_state_shares": {"Si": 0.0, "O": 0.4, "Hf": 0.6, "Mg": 0.0}, "threshold_shift_V": 0.822, "largest_force_left_eV_per_angstrom": 0.209, "dopants": {"Mg": {"effective_coordination_number": 4.03, "oxygen_bond_angstrom": 2.026, "share_of_its_oxygens_on_Si": 0.63, "share_of_its_oxygens_on_Hf": 0.49}}, "Si_O_Si_bridges": 36, "oxygens_on_one_Si": 24, "O_O_bonds": 0}, "structure_from_the_learned_potentials": {"cell_angstrom": [10.5, 10.5, 29.0], "elements": "Si O Si Si Si O O Si O O Si O O O O O Si O Si O O O O Si O Si Si O O O O Si O O O Si Si Si O O O Si Si Si Si O Si O O O O O O Si O O Si O O O O O O O O O Si O O Si O O Hf Hf O O O O Hf O Hf O O O O O O O Hf O O O O Hf Hf O O O Hf Hf O O Hf Hf O O O Hf O O O O O O O Hf Hf O Hf O O O O O O O O Hf O Hf O Hf Hf O O Hf O Hf O Hf O Hf Hf O O Mg O O Mg O Mg Mg Mg O O Mg O Mg O Mg Mg Mg Mg O Mg O O O", "tags": "000101000001100001110101011000110100001110110110101011000011010011101011212221211122111211212222122122212211221122212211112211121211211221221111111111111111111111111111", "positions_angstrom": [[4.517, 4.554, 6.216], [3.075, 4.313, 6.909], [4.161, 9.939, 6.233], [0.724, 4.948, 16.541], [8.043, 7.101, 6.299], [4.008, 0.822, 10.303], [4.951, 3.144, 5.559], [3.866, 0.668, 8.714], [1.1, 3.578, 8.576], [8.564, 9.489, 8.664], [5.426, 1.963, 6.576], [6.451, 0.098, 9.864], [9.293, 2.227, 12.683], [9.339, 2.092, 8.304], [1.422, 2.11, 6.468], [8.844, 5.83, 5.702], [1.598, 0.598, 7.049], [9.489, 8.197, 14.364], [5.647, 1.007, 10.998], [7.198, 8.184, 10.639], [9.036, 8.365, 6.36], [4.228, 4.133, 16.041], [6.899, 2.22, 7.142], [6.471, 5.493, 13.424], [2.257, 0.732, 8.528], [2.401, 4.037, 12.723], [7.75, 9.627, 10.106], [7.51, 6.721, 7.796], [4.508, 1.939, 7.93], [8.569, 0.456, 6.407], [3.094, 3.539, 11.347], [10.312, 8.522, 12.943], [5.689, 4.797, 7.323], [3.933, 0.794, 19.484], [2.621, 10.382, 6.014], [6.006, 6.187, 8.095], [9.541, 4.578, 6.418], [8.461, 1.982, 6.923], [3.413, 7.57, 11.285], [5.602, 5.9, 9.603], [8.692, 0.019, 11.129], [9.264, 9.726, 7.197], [3.866, 2.696, 15.275], [4.281, 8.592, 15.119], [1.624, 3.633, 7.023], [0.654, 1.171, 11.107], [9.871, 0.786, 11.928], [5.227, 0.574, 5.761], [5.498, 5.864, 14.704], [0.638, 4.596, 6.158], [5.927, 2.548, 10.805], [5.017, 7.252, 7.374], [1.325, 7.848, 13.31], [2.774, 7.248, 12.674], [9.304, 4.631, 8.051], [4.519, 5.859, 5.225], [5.155, 7.275, 5.748], [0.322, 10.137, 7.242], [7.35, 6.836, 13.275], [0.613, 8.872, 16.427], [6.736, 7.377, 5.364], [5.616, 5.402, 12.09], [4.384, 8.617, 5.326], [4.37, 9.854, 7.872], [9.865, 7.932, 11.579], [9.847, 3.521, 10.47], [9.788, 3.734, 12.07], [8.979, 3.137, 5.901], [2.768, 5.614, 13.04], [10.008, 3.449, 8.936], [5.635, 0.308, 12.403], [0.8, 3.913, 12.636], [3.701, 2.936, 22.255], [1.704, 4.972, 19.79], [8.944, 1.526, 21.77], [3.703, 1.564, 23.729], [1.953, 4.054, 21.953], [1.557, 1.231, 18.502], [0.202, 2.94, 22.25], [7.988, 0.58, 14.75], [5.494, 10.022, 19.86], [0.301, 1.011, 16.055], [5.449, 1.526, 21.769], [3.698, 6.824, 23.7], [3.875, 7.5, 16.301], [2.13, 6.651, 18.688], [7.122, 8.634, 20.187], [1.956, 9.311, 21.941], [5.559, 4.634, 19.769], [5.834, 8.977, 15.061], [7.201, 4.385, 23.774], [9.208, 1.14, 18.364], [3.698, 4.382, 23.775], [0.204, 8.194, 22.221], [5.449, 5.532, 23.339], [8.95, 4.051, 21.958], [5.513, 8.853, 18.192], [3.707, 9.62, 23.759], [8.954, 0.27, 23.347], [0.308, 7.848, 18.217], [5.449, 4.052, 21.963], [0.203, 4.384, 23.768], [7.204, 8.191, 22.225], [1.956, 0.046, 16.564], [0.2, 6.824, 23.693], [5.447, 6.779, 21.747], [0.32, 9.177, 19.921], [9.03, 4.804, 19.954], [5.458, 9.309, 21.944], [1.953, 6.784, 21.743], [5.029, 6.236, 18.719], [5.621, 3.43, 18.195], [7.198, 1.566, 23.73], [0.205, 9.622, 23.759], [0.203, 1.565, 23.72], [7.531, 2.341, 18.329], [3.705, 8.192, 22.223], [7.198, 6.824, 23.702], [6.263, 4.5, 16.096], [3.58, 3.899, 19.97], [0.277, 3.553, 20.23], [7.48, 2.904, 16.426], [8.945, 6.781, 21.744], [7.208, 9.621, 23.764], [10.408, 3.679, 15.987], [3.031, 1.893, 16.467], [7.336, 5.837, 19.59], [1.953, 5.532, 23.332], [8.827, 8.361, 18.189], [7.198, 2.938, 22.256], [7.236, 3.365, 20.199], [7.048, 7.432, 18.391], [8.951, 5.532, 23.334], [9.053, 3.742, 18.32], [7.114, 6.346, 16.684], [5.456, 0.27, 23.348], [1.957, 1.528, 21.768], [0.071, 2.366, 17.573], [8.953, 9.309, 21.942], [1.956, 0.27, 23.345], [10.459, 6.138, 19.66], [2.135, 10.319, 19.876], [3.766, 7.702, 18.266], [3.302, 9.867, 15.293], [2.328, 9.268, 18.147], [7.338, 7.668, 14.969], [3.802, 7.72, 13.846], [7.131, 4.187, 14.222], [6.134, 0.348, 14.246], [1.711, 5.677, 15.511], [8.374, 6.778, 11.607], [3.58, 5.789, 15.035], [5.368, 7.259, 11.018], [5.21, 1.957, 14.924], [2.926, 3.176, 14.014], [5.031, 4.194, 10.732], [10.332, 6.272, 16.947], [8.762, 9.994, 19.524], [10.359, 10.189, 13.117], [3.598, 2.469, 18.33], [0.545, 7.277, 15.224], [2.271, 1.9, 10.613], [8.167, 2.482, 14.544], [1.436, 4.172, 17.9], [9.607, 10.186, 15.099], [3.675, 8.741, 20.182], [6.92, 0.647, 19.237], [8.862, 4.976, 12.281]]}, "structure_after_r2SCAN": {"cell_angstrom": [10.5, 10.5, 29.0], "elements": "Si O Si Si Si O O Si O O Si O O O O O Si O Si O O O O Si O Si Si O O O O Si O O O Si Si Si O O O Si Si Si Si O Si O O O O O O Si O O Si O O O O O O O O O Si O O Si O O Hf Hf O O O O Hf O Hf O O O O O O O Hf O O O O Hf Hf O O O Hf Hf O O Hf Hf O O O Hf O O O O O O O Hf Hf O Hf O O O O O O O O Hf O Hf O Hf Hf O O Hf O Hf O Hf O Hf Hf O O Mg O O Mg O Mg Mg Mg O O Mg O Mg O Mg Mg Mg Mg O Mg O O O", "tags": "000101000001100001110101011000110100001110110110101011000011010011101011212221211122111211212222122122212211221122212211112211121211211221221111111111111111111111111111", "positions_angstrom": [[4.517, 4.554, 6.216], [3.075, 4.313, 6.909], [4.161, 9.939, 6.233], [1.118, 5.538, 16.73], [8.043, 7.101, 6.299], [4.038, 0.97, 10.287], [4.951, 3.144, 5.559], [3.866, 0.668, 8.714], [1.1, 3.578, 8.576], [8.564, 9.489, 8.664], [5.426, 1.963, 6.576], [6.499, 0.265, 9.835], [9.379, 2.444, 12.58], [9.339, 2.092, 8.304], [1.422, 2.11, 6.468], [8.844, 5.83, 5.702], [1.598, 0.598, 7.049], [9.75, 8.731, 14.532], [5.658, 1.155, 10.963], [7.287, 8.378, 10.71], [9.036, 8.365, 6.36], [4.599, 4.515, 16.044], [6.899, 2.22, 7.142], [6.659, 5.974, 13.572], [2.257, 0.732, 8.528], [2.498, 4.357, 12.716], [7.802, 9.799, 10.093], [7.51, 6.721, 7.796], [4.508, 1.939, 7.93], [8.569, 0.456, 6.407], [3.21, 3.836, 11.366], [10.474, 8.914, 13.026], [5.689, 4.797, 7.323], [4.273, 1.577, 19.639], [2.621, 10.382, 6.014], [6.006, 6.187, 8.095], [9.541, 4.578, 6.418], [8.461, 1.982, 6.923], [3.589, 7.928, 11.364], [5.65, 5.998, 9.643], [8.772, 0.235, 11.056], [9.264, 9.726, 7.197], [4.223, 3.124, 15.228], [4.434, 8.957, 15.139], [1.624, 3.633, 7.023], [0.72, 1.436, 10.924], [9.953, 1.075, 11.784], [5.227, 0.574, 5.761], [5.723, 6.425, 14.87], [0.638, 4.596, 6.158], [5.968, 2.701, 10.907], [5.017, 7.252, 7.374], [1.5, 8.292, 13.37], [2.892, 7.601, 12.72], [9.304, 4.631, 8.051], [4.519, 5.859, 5.225], [5.155, 7.275, 5.748], [0.322, 10.137, 7.242], [7.617, 7.245, 13.389], [1.063, 9.331, 16.653], [6.736, 7.377, 5.364], [5.771, 5.75, 12.264], [4.384, 8.617, 5.326], [4.37, 9.854, 7.872], [9.989, 8.236, 11.722], [9.891, 3.746, 10.454], [9.874, 3.954, 12.061], [8.979, 3.137, 5.901], [2.78, 5.958, 13.02], [10.008, 3.449, 8.936], [5.632, 0.387, 12.34], [0.91, 4.102, 12.648], [4.045, 3.791, 22.434], [2.066, 5.672, 19.939], [9.288, 2.38, 21.949], [4.047, 2.419, 23.909], [2.298, 4.909, 22.132], [1.891, 1.972, 18.586], [0.546, 3.795, 22.43], [7.996, 0.916, 14.772], [5.805, 10.741, 19.995], [0.573, 1.485, 16.118], [5.793, 2.381, 21.948], [4.043, 7.679, 23.88], [4.126, 8.068, 16.478], [2.478, 7.387, 18.916], [7.446, 9.379, 20.343], [2.3, 10.166, 22.12], [5.904, 5.401, 19.944], [5.977, 9.339, 15.016], [7.545, 5.24, 23.953], [9.457, 1.75, 18.417], [4.042, 5.237, 23.954], [0.548, 9.049, 22.4], [5.793, 6.387, 23.518], [9.294, 4.906, 22.138], [5.846, 9.594, 18.32], [4.051, 10.475, 23.938], [9.298, 1.125, 23.526], [0.584, 8.43, 18.41], [5.793, 4.907, 22.142], [0.547, 5.239, 23.947], [7.548, 9.046, 22.405], [2.282, 0.549, 16.545], [0.544, 7.679, 23.872], [5.791, 7.634, 21.926], [0.702, 9.878, 20.041], [9.373, 5.439, 20.053], [5.802, 10.164, 22.123], [2.298, 7.639, 21.922], [5.384, 7.031, 18.964], [5.98, 4.309, 18.318], [7.542, 2.421, 23.91], [0.55, 10.477, 23.938], [0.547, 2.42, 23.9], [7.819, 3.026, 18.496], [4.049, 9.047, 22.402], [7.542, 7.679, 23.881], [6.552, 5.197, 16.304], [3.94, 4.65, 20.185], [0.621, 4.279, 20.41], [7.595, 3.423, 16.58], [9.289, 7.636, 21.923], [7.552, 10.476, 23.944], [10.834, 4.269, 16.154], [3.457, 2.306, 16.455], [7.72, 6.559, 19.73], [2.297, 6.387, 23.511], [9.149, 9.019, 18.355], [7.543, 3.793, 22.435], [7.569, 4.106, 20.363], [7.353, 8.137, 18.533], [9.295, 6.387, 23.513], [9.391, 4.338, 18.437], [7.413, 7.055, 16.823], [5.8, 1.125, 23.527], [2.301, 2.383, 21.947], [0.359, 2.891, 17.612], [9.298, 10.164, 22.121], [2.301, 1.125, 23.524], [10.786, 6.8, 19.842], [2.497, 11.067, 19.976], [4.093, 8.435, 18.39], [3.474, 10.272, 15.187], [2.839, 10.098, 18.243], [7.67, 8.289, 14.989], [3.883, 7.962, 13.979], [7.301, 4.707, 14.427], [6.204, 0.567, 14.109], [2.055, 6.27, 15.668], [8.541, 7.045, 11.661], [3.808, 6.091, 14.944], [5.487, 7.477, 10.979], [5.527, 2.37, 14.703], [3.181, 3.648, 14.058], [5.214, 4.428, 10.898], [10.685, 6.818, 17.164], [9.067, 10.656, 19.63], [10.488, 10.583, 13.05], [3.762, 3.13, 18.356], [0.859, 7.852, 15.383], [2.345, 2.243, 10.489], [7.565, 2.78, 14.696], [1.891, 4.804, 18.069], [9.779, 10.904, 14.956], [4.008, 9.512, 20.35], [7.24, 1.404, 19.49], [8.973, 5.218, 12.287]]}, "run_times": ["melt and quench of 2 cells with the learned potential PET-MAD, 64 runs (168 atoms): 2,048 to 5,435 s each on 4 vCPUs (AMD EPYC, Intel Xeon).", "r²SCAN relaxation, 128 runs (168 atoms): 111 to 1,016 s each on 16 vCPUs (AMD EPYC, Intel Xeon).", "HSE06 single point, 4 runs (168 atoms): 385 to 671 s each on 16 vCPUs (AMD EPYC, Intel Xeon)."]}